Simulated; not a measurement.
{"formula": "C18H28N4O8", "space_group": "P-1", "property": "refractive index and optical absorption", "method": {"name": "r²SCAN+rVV10 by independent particles, moved to HSE06's gap, without excitons, local fields, phonons or spin–orbit coupling", "program": "dft", "known_error": "In our tests on 54 crystals with direct gaps over 1.2 eV, it missed the refractive index measured below the gap by 3% on average, while Abbe numbers were about a quarter too high, and absorption near the edge was often only half the measured."}, "notes": ["Local fields would lower the index and the absorption most for light polarised perpendicular to its chains.", "The onsets share the error of HSE06's gap. In our tests on 19 crystals other than halides to which it gave over 6 eV, HSE06 missed the measured gap, mostly an edge of absorption, by 0.65 eV on average, and was usually too narrow.", "Coordinates of k are in the reciprocal axes of the conventional cell.", "The remaining notes are on the crystal's structure and ground state.", "The gap in r²SCAN+rVV10 is typically 20 to 30% too narrow, by our tests."], "values": {"refractive_index_at_long_wavelengths": 1.6, "electronic_permittivity": 2.57, "refractive_index_at_589_nm": 1.62, "refractive_index_at_589_nm_by_polarisation": {"at 37° from b": 1.48, "at 38° from c": 1.67, "at 47° from a": 1.7}, "birefringence_at_long_wavelengths": 0.206, "birefringence_at_589_nm": 0.218, "abbe_number": 48, "onset_of_direct_absorption_at_1_per_μm_eV": 6.12, "onset_above_band_gap_eV": 0.06, "onset_of_direct_absorption_at_10_per_μm_eV": 6.14, "direct_absorption_at_589_nm_per_μm": 0, "efficiency_of_an_ideal_solar_cell_0.5_μm_thick_by_direct_absorption_percent": 0.0}, "structure": {"cell": {"a": 5.329, "b": 7.882, "c": 12.554, "alpha": 76.95, "beta": 81.79, "gamma": 85.89}, "sites": [["C", "2i", 0.1525, 0.3231, 0.4085], ["C", "2i", 0.2048, 0.4053, 0.9039], ["C", "2i", 0.2417, 0.9022, 0.882], ["C", "2i", 0.2735, 0.7685, 0.2676], ["C", "2i", 0.3147, 0.8972, 0.7621], ["C", "2i", 0.3702, 0.198, 0.3839], ["C", "2i", 0.3869, 0.3476, 0.8176], ["C", "2i", 0.4208, 0.6863, 0.3452], ["C", "2i", 0.4307, 0.1955, 0.262], ["H", "1a", 0, 0, 0], ["H", "1g", 0, 0.5, 0.5], ["H", "2i", 0.0279, 0.4526, 0.8712], ["H", "2i", 0.0945, 0.8398, 0.2737], ["H", "2i", 0.1684, 0.2977, 0.9751], ["H", "2i", 0.1641, 0.8307, 0.7384], ["H", "2i", 0.2257, 0.4642, 0.6746], ["H", "2i", 0.2816, 0.5111, 0.9312], ["H", "2i", 0.2811, 0.1341, 0.235], ["H", "2i", 0.31, 0.0308, 0.7129], ["H", "2i", 0.3228, 0.0678, 0.4332], ["H", "2i", 0.3408, 0.7919, 0.0894], ["H", "2i", 0.3964, 0.6705, 0.4332], ["H", "2i", 0.4332, 0.3291, 0.2133], ["H", "2i", 0.4634, 0.7666, 0.5852], ["O", "2i", 0.0044, 0.6285, 0.6576], ["O", "2i", 0.0533, 0.0074, 0.9023], ["O", "2i", 0.1448, 0.3745, 0.4994], ["O", "2i", 0.3557, 0.8062, 0.9539], ["N", "2i", 0.3699, 0.3844, 0.7096], ["N", "2i", 0.3976, 0.7469, 0.1674]], "relaxed_in": "r²SCAN+rVV10", "starting_structure": "a measured one from the Crystallography Open Database"}, "ground_state": {"method": "r²SCAN+rVV10", "program": "dft", "energy_above_hull_meV_per_atom": 124, "magnetic_order": "none"}, "notes_on_the_results": {"notes": ["Every transition is moved up by 1.00 eV, which makes the least direct gap 6.12 eV, as in HSE06. The band gap in HSE06 is 6.06 eV, and without phonons nothing is absorbed between the two.", "The transition across r²SCAN+rVV10's least direct gap, at a point near k = (0.32, 0.4, 0.24), is weak: its Kane energy 2|p|²/m is 0.79 eV, as a mean over polarisations. The first transition at that point whose mean Kane energy is 1 eV or more lies 1.85 eV higher. But absorption is strong just above that gap, so the transition across the least direct gap doesn't describe the edge.", "Some polarisation reaches 1 per μm at 6.12 eV, and at 6.48 eV all of them do, a spread of 0.36 eV. The first polarisation lies at 43° from c and the last at 27° from b, 85° apart.", "Up to 13 eV, the mean ε₂, smoothed, has peaks of 1.8 at 6.4 eV, 1.4 at 7.3 eV and 1.9 at 8.4 eV.", "The remaining notes are on the crystal's structure and ground state.", "Its volume ends 8% smaller than in the measured structure from which it began. The calculation leaves out thermal and zero-point expansion."]}, "run_times": {"this_property": ["HSE06 single point with band energies (58 atoms, 12 k-points, bands at 7 k-points): 47 s on 16 vCPUs (AMD EPYC).", "r²SCAN+rVV10 single point with independent-particle optics, 2 runs (58 atoms, 36 k-points): 28 s (1 k-point for the optics, 90 empty bands) and 6.1 min (130 empty bands) on 16 vCPUs (AMD EPYC).", "Together these used 2.0 vCPU-hours."]}}